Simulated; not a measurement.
{"formula": "CaMg2Rh2", "space_group": "P4/mbm", "property": "electric field gradients and quadrupole couplings", "method": {"name": "r²SCAN", "program": "dft", "known_error": "In our tests on 74 crystals, 83 quadrupole couplings of various elements lay typically 10% from the measured ones, and within 25% four times in five, though small ones can be far off."}, "notes": ["The gradients are for atoms at rest. Vzz is the tensor's principal value of largest size. A coupling is the size of eQVzz/h, for the isotope's tabulated quadrupole moment Q (Stone, IAEA, INDC(NDS)-0833, 2021)."], "caution": "Some of these results are doubtful; see the notes after them.", "structure": {"cell": {"a": 7.573, "c": 3.118}, "sites": [["Ca", "2a", 0, 0, 0], ["Mg", "4h", 0.1386, 0.6386, 0.5], ["Rh", "4g", 0.3457, 0.8457, 0]], "relaxed_in": "r²SCAN", "starting_structure": "a calculated one from the Open Quantum Materials Database"}, "values": {"sites": {"Ca": {"Vzz_1e21_V_per_m2": 5.9, "asymmetry": 0.0, "isotope": "43Ca", "quadrupole_coupling_size_MHz": 5.82, "highest_NQR_line_MHz": 1.25}, "Mg": {"Vzz_1e21_V_per_m2": -0.65, "asymmetry": 0.86, "Vzz_axis": "at right angles to c (towards a neighbouring Mg)", "isotope": "25Mg", "quadrupole_coupling_size_MHz": 3.11, "highest_NQR_line_MHz": 0.843}, "Rh": {"Vzz_1e21_V_per_m2": -9.27, "asymmetry": 0.72}}}, "ground_state": {"method": "r²SCAN", "program": "dft", "energy_above_hull_meV_per_atom": 41, "magnetic_order": "none"}, "notes_on_the_results": {"notes": ["At Ca and Rh, a coarser mesh of k-points may change the gradient by up to a quarter, or by 0.04 × 10²¹ V/m² where it is small.", "Where the asymmetry is near 1, Vzz's sign and axis say little."]}, "run_times": {"this_property": ["r²SCAN single point with electric field gradients, 2 runs (10 atoms): 9 s (1,078 k-points) and 15 s (2,176 k-points) on 16 vCPUs (AMD EPYC)."]}}